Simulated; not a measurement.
{"formula": "Sr6Co5O15", "space_group": "C2", "property": "a calculation that gave no result", "of": {"calculation": "a slab", "settings": {"faces": 3, "most_electrons": 3000, "hybrid_electrons": 1650, "states": true, "thickness": 12, "hybrid": true}, "face": "(1 1 0)", "cut": "1 of 2"}, "method": {"name": "a slab, for the crystal as relaxed in r²SCAN+U (U = 2.3 eV on Co)", "program": "dft"}, "notes": ["The remaining notes are on the crystal's structure and ground state.", "In our tests on oxides, the gap in r²SCAN with a U missed measured ones by 0.5 eV on average, and was about as often too wide as too narrow.", "r²SCAN+U can choose the wrong magnetic order, or give one to a crystal that really has none.", "With a U, an order of the d orbitals can distort a crystal far more than it really does."], "caution": "The crystal's structure or ground state is in some doubt; see the notes after the results.", "structure": {"cell": {"a": 9.965, "b": 9.523, "c": 6.892, "beta": 93.07}, "sites": [["Sr", "2a", 0, 0, 0], ["Sr", "2b", 0, 0.8281, 0.5], ["Sr", "4c", 0.1531, 0.2977, 0.8125], ["Sr", "4c", 0.1815, 0.4617, 0.3575], ["Co", "2a", 0, 0.6371, 0], ["Co", "4c", 0.0984, 0.1423, 0.4008], ["Co", "4c", 0.2036, 0.6414, 0.7998], ["O", "2b", 0, 0.2971, 0.5], ["O", "4c", 0.0408, 0.5372, 0.78], ["O", "4c", 0.077, 0.064, 0.6544], ["O", "4c", 0.0819, 0.7832, 0.8515], ["O", "4c", 0.1231, 0.2301, 0.1557], ["O", "4c", 0.1891, 0.6048, 0.059], ["O", "4c", 0.193, 0.99, 0.2865], ["O", "4c", 0.2218, 0.7085, 0.5404]], "relaxed_in": "r²SCAN+U (U = 2.3 eV on Co)", "starting_structure": "a calculated one from the Materials Project"}, "ground_state": {"method": "r²SCAN+U", "program": "dft", "energy_above_hull_meV_per_atom": 0, "magnetic_order": "ferrimagnetic", "kind_of_order_is_decided_in_this_method": false}, "notes_on_the_results": {"notes": ["The slab of (1 1 0) gave no values. A run needed more time or memory than it was given.", "The remaining notes are on the crystal's structure and ground state.", "The crystal's relaxation began in space group R32 with 26 atoms in the primitive cell, and didn't keep that symmetry.", "The magnetic order is undecided, since the lowest states are too close to rank with confidence."]}, "run_times": {"this_calculation": ["The learned potential PET-OMat, first guess at the structure, which DFT may not use (26 atoms): 10 s on 4 vCPUs (Intel Xeon).", "The learned potential PET-OMat, screening and relaxations of candidate slabs, 4 runs: from 75 s (at most 96 atoms, 1 face) to 5.8 min (at most 200 atoms, 5 faces) on 16 vCPUs, summing to 13 min.", "r²SCAN+U relaxation in a fixed cell, 7 runs (spin-polarised): from 52 s (26 atoms, 36 k-points, 6 steps) to 8.0 min (78 atoms, 6 k-points, cell with vacuum, 10 steps) on 16 vCPUs (AMD EPYC), summing to 30 min.", "r²SCAN+U single point, 13 runs (spin-polarised): from 16 s (26 atoms, 36 k-points) to 5.5 min (78 atoms, 9 k-points, cell with vacuum) on 16 vCPUs (AMD EPYC), summing to 28 min.", "r²SCAN+U single point with band energies (78 atoms, 25 k-points, bands at 20 k-points, spin-polarised, cell with vacuum): 7.1 min on 16 vCPUs (AMD EPYC).", "r²SCAN+U single point with band energies (26 atoms, 3×3×3 k-mesh, bands at 1 k-point, spin-polarised): 42 s on 4 vCPUs (AMD EPYC).", "HSE06 single point with band energies (26 atoms, 3×3×3 k-mesh, bands at 3 k-points, spin-polarised): 20 min on 16 vCPUs (AMD EPYC).", "HSE06 single point, with its SCF unconverged, 2 runs (52 atoms, 9 k-points, spin-polarised, cell with vacuum): 8.2 to 21 min each on 16 vCPUs (AMD EPYC).", "r²SCAN+U single point, with its SCF unconverged (78 atoms, 9 k-points, spin-polarised, cell with vacuum): 30 min on 16 vCPUs (AMD EPYC).", "r²SCAN+U single point, unfinished (78 atoms, 9 k-points, spin-polarised, cell with vacuum): 7.5 h on 32 vCPUs (AMD EPYC).", "Together these used 282 vCPU-hours."]}}